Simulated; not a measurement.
{"property": "capture of carriers at a defect's level", "host": "wurtzite AlN", "formula": "AlN", "space_group": "P6_3mc", "defect": "Li on a site of Al next to O on a site of N", "symbol": "Li_Al–O_N", "level": "(+1/0)", "series": ["Capture at the levels of Li_Al–O_N in wurtzite AlN", "Capture at the (+1/0) level of Li_Al in wurtzite AlN, alone and with a neighbouring defect", "Capture at the (+1/0) level of O_N in wurtzite AlN, alone and with a neighbouring defect"], "method": "Every value is calculated by DFT, and not measured, in our plane-wave PAW DFT code. Each is under its method's name: the screened hybrid HSE06; DD-r²SCAN, which is r²SCAN with a share of 1/ε∞ = 0.236 of unscreened exact exchange; the middle-range hybrid HISS; or plain r²SCAN, whose gap is too narrow. The cell has 160 sites, on r²SCAN's lattice, with one mean-value k-point and smooth cutoffs centred on 510 eV (HSE06 and HISS) and 540 eV (DD-r²SCAN and r²SCAN). Each charge's start came from a search of many sites, shapes and spins in r²SCAN and HSE06, on an earlier build. HSE06 relaxed those starts. To find two states that a downhill path joins, one charge's structure is then given the other charge and relaxed. Each method relaxed both states at those spins, and followed each along the line through the minima, with closed shells kept unpolarised. Lower electronic states were searched for at both minima's structures, and not at the other points. The points take a looser SCF tolerance than the default, which moved a test's energy by under 0.2 meV. Where the carrier leaves its orbital on the defect, the difference of the two curves is extended as a straight line. Levels have Kumagai and Oba's correction (Phys. Rev. B 89, 195205), and count from that method's own band edges. The ions beyond the cell are added, as a second vibration that a point charge displaces, to the relaxation energies, Huang–Rhys factors, light, barriers and cross-sections. Cross-sections follow Alkauskas, Yan and Van de Walle (Phys. Rev. B 90, 075202), on each method's anharmonic curves. All take HSE06's electron–phonon coupling with the bands within 26 meV of the edge, uncorrected for the cell's charge, and a point charge's Sommerfeld factor at HSE06's harmonic mean mass. That analysis is by our own code. There is no spin–orbit coupling, dispersion term, vibrational entropy or narrowing of the gap by vibrations.", "lab_check": {"result": "This kind missed most of the marks that were set before it was compared with measurements. Only its levels passed. The figures are HSE06's, mostly for Si, Ge and GaN, and no gate oxide or silicon nitride was checked.", "levels": "Passed in HSE06 and DD-r²SCAN, and missed in the other two. 55 of 57 were found, and missed by 0.13 eV on average (10% of the gap), and by up to 0.67. DD-r²SCAN's missed by 0.13, HISS's by 0.18 and r²SCAN's by 0.28. Differences within a host missed by 0.14 eV, which is 90% of their mean size, though those over 0.2 eV had the right sign in 93% of pairs. The only three in oxides (Ga₂O₃ and ZnO) were all about 0.4 eV too shallow (34 to 71% of their depth). HSE06's gaps of GaN and AlN are 8% too narrow, and the other hybrids' 5 to 16% too wide. Oxides' gaps may be further off.", "relaxation_energies": "Missed. 20 were too large by 0.17 eV on average (53% of the measured mean), as an offset and not a factor, and the other hybrids' were larger still. In GaN about 0.07 eV of that comes from how the measured ones are defined. Changes within a host were good to 28%, and those over 0.1 eV had the right sign in 96% of pairs. Ten phonon energies were 37% too low, largely as they leave out the ions beyond the cell.", "light": "Missed. All 16 energies were too low, by 0.45 eV on average (17%; DD-r²SCAN's missed by 12% and HISS's by 11%) and by up to 1.3 in ZnO, though changes over 0.2 eV within a host all had the right sign. Ten widths in GaN were within 11% on average, but their order was unreliable.", "cross_sections": "Missed badly. 30 of 44 got a value. The 16 that release under three times their relaxation energy were off by a median factor of 10, and by up to 10⁵. The other 14 were off by a median factor of about 6,000, and by up to 10¹⁰ or more, nearly all too low, as were all 7 at attractive centres.", "barriers": "Missed. The cross-sections' own had a value for only 11, which missed by 0.02 eV on average, or as much as their size. Of the 16 classical barriers on the curves, 8 were under 0.1 eV, and the rest were 0.12 to 2.3 eV. So a high barrier or a small cross-section here doesn't show that the real capture is slow."}, "known_error": "A random sample, of 69 levels of 25 defects, was repeated in HSE06 in a cell about twice as large, at one k-point. In gaps over 2 eV the levels moved by 0.3% of the gap on average, the relaxation energies by 1.5% of their mean and the barriers by 5% of theirs. In narrower gaps those were 1.3%, 7% and 27%, the last mostly in a few cases. Cross-sections typically moved under twofold, but at worst by over 10⁵ (in Ge). By the later, fuller set of those repeats, about one in nine distances between the minima, and one in seven Huang–Rhys factors, moved by 10% or more. Searching 26 crossings in all coordinates changed their barriers by about 20% of their mean, and lowered 5 by over 0.1 eV. In a small cell, VASP's HSE06 repeated 172 sums of the two relaxation energies to 0.3% of their mean in the wider gaps, and to 0.5% in the narrower. In one more it ended in another electronic state, and was 55% higher. A barrier that rests on an extended curve is rough. Searching 61 defects again, with three times the random moves, found a lower state at 7 of their 183 stable charges (4%).", "definitions": "Q is the mass-weighted distance along the straight line from the higher charge's minimum (x = 0) to the lower's (x = 1). A charge's relaxation energy is its energy at the other's structure above its own minimum. Its phonon energy is from the cell's curvature along Q about that minimum, and its Huang–Rhys factor counts the phonons in its relaxation. A barrier on the curves is the least classical energy at which the two states meet, with the carrier at its band's edge. Tunnelling or a crossing off the line can make a real activation energy far lower, and a repulsive centre's field adds to it. Marcus's is (released − λ)²/4λ, for the mean relaxation energy λ, where the two are within twofold. A capture is inverted if it releases more than the final charge's relaxation energy. Light's energies are vertical ones, between the level and that band's edge. They're given where they lie in the gap and both charges keep the carrier on the defect, and don't show that it glows. A width is at half height, for a Gaussian. It takes one vibration along the line for all those in the cell, and so is narrower than they would give wherever soft and stiff ones both take part. A cross-section is for direct capture by many phonons alone, into one final structure, and is the coefficient over √(3kT/m), with the density-of-states mass. It leaves out capture through excited or hydrogen-like states, other vibrations, Auger capture and light, so a real one can be far larger. The carrier is taken to be in its band, though many oxides trap holes by themselves. A host's atom between the sites, with an empty site beside it, has sometimes just swung aside by about 1 Å, with its bonds whole. A small v is a vacancy.", "notes_with_values_in_HSE06_unless_they_name_another_method": ["Some of these results are doubtful; see the notes after them."], "band_gap_eV": {"HSE06": 5.59, "DD-r²SCAN": 6.65, "HISS": 6.62, "r²SCAN": 4.91}, "level_above_valence_band_eV": {"HSE06": 0.58, "DD-r²SCAN": 1.11, "HISS": 1.04, "r²SCAN": 0.17}, "distance_between_the_minima_u½Å": {"HSE06": 1.28, "DD-r²SCAN": 1.32, "HISS": 1.35, "r²SCAN": 1.03}, "longest_move_of_an_atom_Å": {"HSE06": 0.18, "DD-r²SCAN": 0.17, "HISS": 0.18, "r²SCAN": 0.18}, "part_of_each_relaxation_energy_from_ions_beyond_the_cell_eV": 0.2, "states": [{"charge": 1, "net_spin_μB": 2, "structure_in_HSE06": "One O lies on a 4-fold site of N, with 3 Al at 1.87 to 1.88 Å and 1 Li at 1.94 Å. One Li lies on a 4-fold site of Al, with 1 O at 1.94 Å and 3 N at 1.98 to 2.17 Å. Those two atoms are 1.94 Å apart.", "relaxation_is_a_rough_one_from_an_extended_curve_in": "r²SCAN", "relaxation_energy_eV": {"HSE06": 0.67, "DD-r²SCAN": 0.83, "HISS": 0.95, "r²SCAN": 0.48}, "phonon_energy_meV": {"HSE06": 54, "DD-r²SCAN": 57, "HISS": 58, "r²SCAN": 46}, "Huang_Rhys_factor": {"HSE06": 11.0, "DD-r²SCAN": 13.0, "HISS": 15.0, "r²SCAN": 7.8}}, {"charge": 0, "net_spin_μB": 1, "structure_in_HSE06": "One O lies on a 4-fold site of N, with 3 Al at 1.86 to 1.87 Å and 1 Li at 2.04 Å. One Li lies on a 4-fold site of Al, with 3 N at 1.92 to 2.29 Å and 1 O at 2.04 Å. Those two atoms are 2.04 Å apart.", "relaxation_energy_eV": {"HSE06": 0.78, "DD-r²SCAN": 0.95, "HISS": 1.04, "r²SCAN": 0.53}, "phonon_energy_meV": {"HSE06": 62, "DD-r²SCAN": 64, "HISS": 65, "r²SCAN": 60}, "Huang_Rhys_factor": {"HSE06": 11.0, "DD-r²SCAN": 13.0, "HISS": 15.0, "r²SCAN": 7.2}}], "electron_capture": {"reaction": "Li_Al–O_N(+1) + e⁻ → Li_Al–O_N(0)", "centre": "attractive", "energy_released_eV": {"HSE06": 5.01, "DD-r²SCAN": 5.53, "HISS": 5.58, "r²SCAN": 4.73}, "barrier_rests_on_an_extended_curve_in": "HSE06, DD-r²SCAN, HISS and r²SCAN", "barrier_on_the_curves_eV": {"HSE06": "over 2.5", "DD-r²SCAN": "over 2.5", "HISS": "over 2.5", "r²SCAN": "over 2.5"}, "Marcus's_barrier_eV": {"HSE06": "over 2.5", "DD-r²SCAN": "over 2.5", "HISS": "over 2.5", "r²SCAN": "over 2.5"}, "emitted_light_eV": {"HSE06": 4.24, "DD-r²SCAN": 4.59, "HISS": 4.54, "r²SCAN": 4.21}, "its_width_at_0_K_eV": {"DD-r²SCAN": 0.56, "HISS": 0.62}, "absorbed_light_that_frees_the_carrier_eV": {"DD-r²SCAN": 6.36, "HISS": 6.54}, "doubts_on_the_cross_section": "In HSE06 the capture releases over three times its relaxation energy, where one vibration gives far too little, and other routes usually take over. The coupling along the line is very weak, as it is where symmetry forbids it, so other vibrations, or a band just past the edge, may carry the capture. An attractive centre often captures much faster through its hydrogen-like states.", "direct_multiphonon_cross_section_at_300_K_cm²": {"HSE06": "under 1e-24", "DD-r²SCAN": "under 1e-24", "HISS": "under 1e-24", "r²SCAN": "under 1e-24"}, "in_HSE06": {"coupling_eV_per_u½Å": 0.0037, "coupling_taken_at": "Li_Al–O_N(0)", "Sommerfeld_factor_at_300_K": 11.0}}, "hole_capture": {"reaction": "Li_Al–O_N(0) + h⁺ → Li_Al–O_N(+1)", "centre": "neutral", "energy_released_eV": {"HSE06": 0.58, "DD-r²SCAN": 1.11, "HISS": 1.04, "r²SCAN": 0.17}, "barrier_rests_on_an_extended_curve_in": "DD-r²SCAN and HISS", "barrier_on_the_curves_eV": {"HSE06": 0.0, "DD-r²SCAN": 0.02, "HISS": 0.0, "r²SCAN": 0.06}, "Marcus's_barrier_eV": {"HSE06": 0.01, "DD-r²SCAN": 0.01, "HISS": 0.0, "r²SCAN": 0.05}, "emitted_light_eV": {"DD-r²SCAN": 0.29, "HISS": 0.08}, "absorbed_light_that_frees_the_carrier_eV": {"HSE06": 1.36, "DD-r²SCAN": 2.06, "HISS": 2.08, "r²SCAN": 0.7}, "doubts_on_the_cross_section": "The coupling was taken at a minimum beyond the stretch over which the curves follow one orbital, so it may be another orbital's. A value over 2.7e-14 cm² passes what s-wave scattering allows at 300 K, so it only shows that the capture is very fast.", "direct_multiphonon_cross_section_at_300_K_cm²": {"HSE06": 2.8e-14, "DD-r²SCAN": 1.8e-14, "HISS": 2.6e-14, "r²SCAN": 3.8e-15}, "its_range_among_the_hybrids_in_decades": 0.2, "in_HSE06": {"coupling_eV_per_u½Å": 0.073, "coupling_taken_at": "Li_Al–O_N(+1)", "Sommerfeld_factor_at_300_K": 1.0, "coefficient_at_300_K_cm³_per_s": 2.6e-07, "cross_section_cm²": {"150 K": 4.1e-14, "450 K": 2.1e-14}, "its_activation_energy_near_300_K_eV": -0.02}}, "agreement_between_methods": {"the_level_lies": {"in the gap's lower half": "HSE06, DD-r²SCAN, HISS and r²SCAN"}, "the_lower_barrier_on_the_curves_is": {"the hole's": "HSE06, DD-r²SCAN, HISS and r²SCAN"}, "the_electron's_capture_is": {"inverted": "HSE06, DD-r²SCAN, HISS and r²SCAN"}, "the_hole's_capture_is": {"not inverted": "HSE06 and r²SCAN", "inverted": "DD-r²SCAN and HISS"}, "range_of_λ_among_the_hybrids_as_percent_of_its_mean": 31}, "atoms_in_HSE06": {"orbital_that_takes_the_carrier": "By Löwdin's projections at x = 0.5 and one k-point, which can make like atoms differ, it has 57% on N2 (mostly p) and 14% on N1 (mostly p), and 3% on the half of the atoms that is furthest from the defect.", "bonds_and_near_distances_that_change_most_Å_from_+1_to_0": ["N2–Li1 2.173 → 1.924", "N3–Li1 2.174 → 2.293", "O1–Li1 1.938 → 2.039", "Al4–N2 1.916 → 1.833", "Al5–N2 1.895 → 1.831", "N2–Al6 1.893 → 1.830"], "columns": "atom | place at x = 0, in Å from the defect's middle | move to x = 1, in Å | moments at x = 0 and 1, in μB | Bader charges likewise", "nearest_atoms": ["O1 | 0.79 -0.46 -0.32 | 0.00 0.00 0.01 | 0.00 0.00 | -1.77 -1.76", "Li1 | -0.79 0.46 0.32 | -0.13 -0.08 0.08 | 0.05 0.02 | 0.88 0.88", "Al1 | 2.24 0.52 0.35 | -0.01 0.00 0.00 | 0.00 0.00 | 2.50 2.50", "Al2 | 0.67 -2.21 0.35 | -0.01 0.01 0.00 | 0.00 0.00 | 2.50 2.50", "Al3 | 0.67 -0.39 -2.19 | -0.02 0.01 0.01 | 0.00 0.00 | 2.50 2.50", "N1 | -0.92 0.53 2.29 | 0.03 0.01 0.06 | 0.12 0.04 | -2.36 -2.42", "N2 | -2.65 -0.47 -0.31 | 0.10 0.06 0.04 | 0.66 0.02 | -1.83 -2.44", "N3 | -0.92 2.54 -0.30 | 0.00 0.02 -0.01 | 0.66 0.68 | -1.83 -1.81", "Al4 | -2.48 -0.38 -2.21 | -0.01 0.00 0.11 | 0.03 0.00 | 2.48 2.48", "Al5 | -2.47 -2.23 0.39 | -0.01 0.09 -0.04 | 0.03 0.00 | 2.48 2.48", "Al6 | -4.08 0.56 0.39 | 0.07 -0.06 -0.04 | 0.03 0.00 | 2.48 2.48"]}, "curves_in_HSE06": {"columns": "x | Q in u½Å | the cell's energy in eV above its own minimum, of Li_Al–O_N(+1) | of Li_Al–O_N(0). Brackets mark a point that the curve leaves out, as one charge's electrons are changing their state there or before it, and a dash one that wasn't obtained.", "points": ["-2.18 | -2.78 | 2.584 | –", "-1.58 | -2.02 | 1.391 | –", "-1.03 | -1.31 | 0.597 | –", "-0.50 | -0.64 | 0.144 | (0.855)", "0.00 | 0.00 | 0.000 | (0.576)", "0.25 | 0.32 | 0.035 | 0.372", "0.50 | 0.64 | 0.136 | 0.174", "0.75 | 0.96 | 0.290 | 0.045", "1.00 | 1.28 | 0.472 | 0.000", "1.44 | 1.84 | (0.815) | 0.153", "1.87 | 2.38 | (1.329) | 0.617", "2.29 | 2.92 | – | 1.419", "2.71 | 3.46 | – | 2.623"]}, "host_crystal": {"primitive_cell_Å": ["3.1071 0.0000 0.0000", "-1.5536 2.6908 0.0000", "0.0000 0.0000 4.9789"], "supercell_matrix": [[-4, 0, 0], [1, -2, 2], [2, 5, 0]], "nearest_image_Å": 12.4, "means_over_directions_in_r²SCAN": {"optical_permittivity": 4.24, "static_permittivity": 8.23, "mean_longitudinal_optical_phonon_meV": 113}, "masses_of_one_band_and_valley_in_HSE06": {"electron": {"density_of_states": 0.3, "harmonic_mean": 0.3}, "hole": {"density_of_states": 1.6, "harmonic_mean": 0.64}}}, "notes_on_the_results": {"notes_with_values_in_HSE06_unless_they_name_another_method": ["In the search for starts Li_Al–O_N(+1) had another spin within 0.1 eV, so its spin is undecided.", "This Li_Al–O_N(0) lies 0.06 eV above the lowest that was found at that charge. The level between the two charges' lowest states is at 0.53 eV from the valence band's edge.", "In HSE06, DD-r²SCAN and r²SCAN the carrier changes its orbital on the defect between the minima. The curves keep to one orbital, so barriers beyond that change are less sure."]}, "run_times": ["HSE06 relaxation and search for lower electronic states in our DFT code, 3 runs (160 atoms): 19 to 28 s each on one H100.", "HSE06 in our DFT code: both charges' relaxations, the points of both curves, and the searches for lower electronic states (160 atoms): 136 s on one H100.", "HSE06 relaxation of the perfect supercell, and band edges in the primitive cell, in our DFT code (160 atoms): 10 s on one H200.", "HSE06 electron–phonon couplings with the band edges in our DFT code (160 atoms): 126 s on one H100.", "DD-r²SCAN in our DFT code: both charges' relaxations, the points of both curves, and the searches for lower electronic states (160 atoms): 205 s on one H100.", "DD-r²SCAN relaxation of the perfect supercell, and band edges in the primitive cell, in our DFT code (160 atoms): 15 s on one H200.", "HISS in our DFT code: both charges' relaxations, the points of both curves, and the searches for lower electronic states (160 atoms): 204 s on one H100.", "HISS relaxation of the perfect supercell, and band edges in the primitive cell, in our DFT code (160 atoms): 26 s on one H200.", "r²SCAN in our DFT code: both charges' relaxations, the points of both curves, and the searches for lower electronic states (160 atoms): 615 s on 32 vCPUs (Intel Xeon 6975P-C).", "r²SCAN relaxation of the perfect supercell, and band edges in the primitive cell, in our DFT code (160 atoms): 20 s on one H200."]}